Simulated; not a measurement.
{"material": "amorphous Al₀.₈Sn₀.₂O₁.₃₇N₀.₁₅ on GaN", "family": "amorphous insulators on GaN and silicon carbide", "design": {"channel": "GaN", "host": "Al", "guest": "Sn", "share": 0.2, "nitrogen": 0.1}, "what": "one periodic stack of amorphous Al₀.₈Sn₀.₂O₁.₃₇N₀.₁₅ and GaN(0001), with two interfaces", "formula": "Al40Ga120Sn10H18N128O77", "method": "Quenched from the melt with the learned potential PET-MAD, and partly relaxed in r²SCAN with the channel's inner planes held. The barriers use this stack's line-up, HSE06 edges for the channel, and dielectric-dependent PBE0 edges for the vibrating glass. The channel is two mirrored halves, whose backs are capped with hydrogen and face each other across a gap.", "check_against_measurements": {"summary": "Barriers for holes were compared with 18 photoemission values from three groups, mostly of simple oxides on GaN. A change of insulator within one group's values was 0.63 eV off, against 1.03 eV for predicting no change, but among the metal oxides alone it was hardly better than predicting no change. Barriers for electrons failed the same check (1.6 eV off, no better than no change), and oxynitrides, the interface's own dipole and the other properties are unchecked.", "properties": {"barrier for holes": {"bar": "missed, with an error in a change of 0.63 eV, where 0.5 was allowed and predicting no change gives 1.03", "least_change_taken_as_resolved": "0.65 eV"}}, "failed": {"barrier for electrons": "an error in a change of 1.63 eV, against a bar of 0.50 and 1.60 for predicting no change"}}, "known_limit": "Against 12 measured cases on GaN and SiC, ten of this method's conduction edges were within about 0.8 eV, as often high as low. MgO's was about 3 eV too low, and that of an oxide of Al and Ti 1.5 eV too high. So a change in the barrier for electrons between insulators was no better than predicting none.", "caveats": ["By our own rule, a cell is partly crystallised if its cations' strongest Bragg peak is over half a perfect crystal's. Glassy ones have 0.15 to 0.4 of it, and some lie between.", "The hybrid's gaps of these glasses can miss those of real films by about 2 eV either way. Silica's is 9.9 eV against a measured 8.9 (Afanas'ev and Stesmans, 2000), and MgO's barriers on GaN are 2.3 eV for holes and 0.1 for electrons, against a measured 1.2 and 2.8 (Supardan and colleagues, 2019)."], "against_photoemission": "This very pair wasn't compared. In the check's Al₂O₃ on GaN, the insulator's conduction edge over the channel's valence edge is 0.13 eV above the median of 3 series of measurements (whose values span 0.8 eV), and the barrier for holes is within 0.1 eV of the median of 2 series of measurements (whose values span 0.8 eV). Nitrogen moves the valence edge, and this design may miss by another amount.", "quench_ps": 13.8, "partly_crystallised": false, "strongest_bragg_peak_of_the_cations": 0.244, "barriers_ev": {"electrons": 0.909, "holes": 0.791}, "r2scan_gap_at_one_k_point_ev": 1.67, "largest_force_left_ev_angstrom": 0.066, "structure_from_learned_potential": {"lattice_angstrom": [[9.567, 5.524, 0.0], [-9.567, 5.524, 0.0], [0.0, 0.0, 46.619]], "sites_fractional": [["Ga", 0.0064, 0.5069, 0.6003], ["Ga", 0.1692, 0.8398, 0.602], ["Ga", 0.9976, 0.0053, 0.6044], ["Ga", 0.1729, 0.3367, 0.6003], ["Ga", 0.3357, 0.6755, 0.5988], ["Ga", 0.3368, 0.1679, 0.6001], ["Ga", 0.5032, 0.5041, 0.6005], ["Ga", 0.6681, 0.8341, 0.6053], ["Ga", 0.5058, 0.0041, 0.6027], ["Ga", 0.6699, 0.3392, 0.599], ["Ga", 0.838, 0.6666, 0.6052], ["Ga", 0.8364, 0.1696, 0.6028], ["N", 0.1682, 0.6742, 0.5862], ["N", 0.3384, 0.0015, 0.5878], ["N", 0.1677, 0.166, 0.5882], ["N", 0.3363, 0.5063, 0.5875], ["N", 0.508, 0.8398, 0.588], ["N", 0.5015, 0.3363, 0.5865], ["N", 0.6728, 0.6701, 0.5894], ["N", 0.831, 0.0011, 0.5888], ["N", 0.6713, 0.1708, 0.5881], ["N", 0.838, 0.5042, 0.5874], ["N", 0.0002, 0.839, 0.59], ["N", 0.0036, 0.3361, 0.5884], ["Ga", 0.1667, 0.6679, 0.5453], ["Ga", 0.3341, 0.9994, 0.5462], ["Ga", 0.1659, 0.1654, 0.5463], ["Ga", 0.3338, 0.5007, 0.5457], ["Ga", 0.5026, 0.8351, 0.5464], ["Ga", 0.4999, 0.3336, 0.5454], ["Ga", 0.6686, 0.6682, 0.5472], ["Ga", 0.8325, 0.9995, 0.5471], ["Ga", 0.6674, 0.1665, 0.5463], ["Ga", 0.8342, 0.5017, 0.546], ["Ga", 0.9994, 0.834, 0.5475], ["Ga", 0.9997, 0.3332, 0.5464], ["N", 0.0, 0.5, 0.5324], ["N", 0.1667, 0.8333, 0.5324], ["N", 0.0, 0.0, 0.5324], ["N", 0.1667, 0.3333, 0.5324], ["N", 0.3333, 0.6667, 0.5324], ["N", 0.3333, 0.1667, 0.5324], ["N", 0.5, 0.5, 0.5324], ["N", 0.6667, 0.8333, 0.5324], ["N", 0.5, 0.0, 0.5324], ["N", 0.6667, 0.3333, 0.5324], ["N", 0.8333, 0.6667, 0.5324], ["N", 0.8333, 0.1667, 0.5324], ["Ga", 0.0, 0.5, 0.4904], ["Ga", 0.1667, 0.8333, 0.4904], ["Ga", 0.0, 0.0, 0.4904], ["Ga", 0.1667, 0.3333, 0.4904], ["Ga", 0.3333, 0.6667, 0.4904], ["Ga", 0.3333, 0.1667, 0.4904], ["Ga", 0.5, 0.5, 0.4904], ["Ga", 0.6667, 0.8333, 0.4904], ["Ga", 0.5, 0.0, 0.4904], ["Ga", 0.6667, 0.3333, 0.4904], ["Ga", 0.8333, 0.6667, 0.4904], ["Ga", 0.8333, 0.1667, 0.4904], ["N", 0.1667, 0.6667, 0.4767], ["N", 0.3333, 1.0, 0.4767], ["N", 0.1667, 0.1667, 0.4767], ["N", 0.3333, 0.5, 0.4767], ["N", 0.5, 0.8333, 0.4767], ["N", 0.5, 0.3333, 0.4767], ["N", 0.6667, 0.6667, 0.4767], ["N", 0.8333, 1.0, 0.4767], ["N", 0.6667, 0.1667, 0.4767], ["N", 0.8333, 0.5, 0.4767], ["N", 0.0, 0.8333, 0.4767], ["N", 1.0, 0.3333, 0.4767], ["Ga", 0.1667, 0.6667, 0.4347], ["Ga", 0.3333, 1.0, 0.4347], ["Ga", 0.1667, 0.1667, 0.4347], ["Ga", 0.3333, 0.5, 0.4347], ["Ga", 0.5, 0.8333, 0.4347], ["Ga", 0.5, 0.3333, 0.4347], ["Ga", 0.6667, 0.6667, 0.4347], ["Ga", 0.8333, 1.0, 0.4347], ["Ga", 0.6667, 0.1667, 0.4347], ["Ga", 0.8333, 0.5, 0.4347], ["Ga", 0.0, 0.8333, 0.4347], ["Ga", 1.0, 0.3333, 0.4347], ["N", 0.0, 0.5, 0.421], ["N", 0.1667, 0.8333, 0.421], ["N", 0.0, 0.0, 0.421], ["N", 0.1667, 0.3333, 0.421], ["N", 0.3333, 0.6667, 0.421], ["N", 0.3333, 0.1667, 0.421], ["N", 0.5, 0.5, 0.421], ["N", 0.6667, 0.8333, 0.421], ["N", 0.5, 0.0, 0.421], ["N", 0.6667, 0.3333, 0.421], ["N", 0.8333, 0.6667, 0.421], ["N", 0.8333, 0.1667, 0.421], ["Ga", 0.0, 0.5, 0.379], ["Ga", 0.1667, 0.8333, 0.379], ["Ga", 0.0, 0.0, 0.379], ["Ga", 0.1667, 0.3333, 0.379], ["Ga", 0.3333, 0.6667, 0.379], ["Ga", 0.3333, 0.1667, 0.379], ["Ga", 0.5, 0.5, 0.379], ["Ga", 0.6667, 0.8333, 0.379], ["Ga", 0.5, 0.0, 0.379], ["Ga", 0.6667, 0.3333, 0.379], ["Ga", 0.8333, 0.6667, 0.379], ["Ga", 0.8333, 0.1667, 0.379], ["N", 0.1667, 0.6667, 0.3653], ["N", 0.3333, 1.0, 0.3653], ["N", 0.1667, 0.1667, 0.3653], ["N", 0.3333, 0.5, 0.3653], ["N", 0.5, 0.8333, 0.3653], ["N", 0.5, 0.3333, 0.3653], ["N", 0.6667, 0.6667, 0.3653], ["N", 0.8333, 1.0, 0.3653], ["N", 0.6667, 0.1667, 0.3653], ["N", 0.8333, 0.5, 0.3653], ["N", 0.0, 0.8333, 0.3653], ["N", 1.0, 0.3333, 0.3653], ["H", 0.3333, 1.0, 0.3434], ["H", 0.1667, 0.1667, 0.3434], ["H", 0.3333, 0.5, 0.3434], ["H", 0.5, 0.8333, 0.3434], ["H", 0.6667, 0.6667, 0.3434], ["H", 0.6667, 0.1667, 0.3434], ["H", 0.8333, 0.5, 0.3434], ["H", 0.0, 0.8333, 0.3434], ["H", 1.0, 0.3333, 0.3434], ["Ga", 0.0018, 0.4978, 0.0005], ["Ga", 0.1715, 0.8274, 0.0005], ["Ga", 0.9989, 0.9954, 0.0016], ["Ga", 0.164, 0.3297, 0.0002], ["Ga", 0.3392, 0.6641, 0.0001], ["Ga", 0.3343, 0.1601, 1.0], ["Ga", 0.4955, 0.4962, 0.9979], ["Ga", 0.6681, 0.8341, 0.0008], ["Ga", 0.5066, 0.0087, 0.0022], ["Ga", 0.6692, 0.339, 0.0005], ["Ga", 0.8296, 0.6617, 0.0006], ["Ga", 0.8373, 0.172, 0.9995], ["N", 0.1708, 0.6624, 0.0142], ["N", 0.3338, 0.9964, 0.0146], ["N", 0.1671, 0.1634, 0.0132], ["N", 0.332, 0.4946, 0.0133], ["N", 0.5022, 0.8361, 0.013], ["N", 0.4958, 0.3311, 0.0133], ["N", 0.6621, 0.6636, 0.0137], ["N", 0.8351, 0.0026, 0.0135], ["N", 0.6732, 0.172, 0.0148], ["N", 0.8394, 0.5035, 0.0145], ["N", 0.0018, 0.8287, 0.0127], ["N", 0.0019, 0.3326, 0.0144], ["Ga", 0.1671, 0.6658, 0.0558], ["Ga", 0.3332, 0.9997, 0.0562], ["Ga", 0.1673, 0.1667, 0.0556], ["Ga", 0.3336, 0.4991, 0.0555], ["Ga", 0.5, 0.8336, 0.0557], ["Ga", 0.4994, 0.3333, 0.0553], ["Ga", 0.6655, 0.6656, 0.0556], ["Ga", 0.8335, 0.0011, 0.0558], ["Ga", 0.6683, 0.1681, 0.0562], ["Ga", 0.8344, 0.5004, 0.056], ["Ga", 0.0003, 0.8321, 0.0556], ["Ga", 0.0001, 0.3332, 0.056], ["N", 0.0, 0.5, 0.0694], ["N", 0.1667, 0.8333, 0.0694], ["N", 0.0, 0.0, 0.0694], ["N", 0.1667, 0.3333, 0.0694], ["N", 0.3333, 0.6667, 0.0694], ["N", 0.3333, 0.1667, 0.0694], ["N", 0.5, 0.5, 0.0694], ["N", 0.6667, 0.8333, 0.0694], ["N", 0.5, 0.0, 0.0694], ["N", 0.6667, 0.3333, 0.0694], ["N", 0.8333, 0.6667, 0.0694], ["N", 0.8333, 0.1667, 0.0694], ["Ga", 0.0, 0.5, 0.1114], ["Ga", 0.1667, 0.8333, 0.1114], ["Ga", 0.0, 0.0, 0.1114], ["Ga", 0.1667, 0.3333, 0.1114], ["Ga", 0.3333, 0.6667, 0.1114], ["Ga", 0.3333, 0.1667, 0.1114], ["Ga", 0.5, 0.5, 0.1114], ["Ga", 0.6667, 0.8333, 0.1114], ["Ga", 0.5, 0.0, 0.1114], ["Ga", 0.6667, 0.3333, 0.1114], ["Ga", 0.8333, 0.6667, 0.1114], ["Ga", 0.8333, 0.1667, 0.1114], ["N", 0.1667, 0.6667, 0.1252], ["N", 0.3333, 1.0, 0.1252], ["N", 0.1667, 0.1667, 0.1252], ["N", 0.3333, 0.5, 0.1252], ["N", 0.5, 0.8333, 0.1252], ["N", 0.5, 0.3333, 0.1252], ["N", 0.6667, 0.6667, 0.1252], ["N", 0.8333, 1.0, 0.1252], ["N", 0.6667, 0.1667, 0.1252], ["N", 0.8333, 0.5, 0.1252], ["N", 0.0, 0.8333, 0.1252], ["N", 1.0, 0.3333, 0.1252], ["Ga", 0.1667, 0.6667, 0.1671], ["Ga", 0.3333, 1.0, 0.1671], ["Ga", 0.1667, 0.1667, 0.1671], ["Ga", 0.3333, 0.5, 0.1671], ["Ga", 0.5, 0.8333, 0.1671], ["Ga", 0.5, 0.3333, 0.1671], ["Ga", 0.6667, 0.6667, 0.1671], ["Ga", 0.8333, 1.0, 0.1671], ["Ga", 0.6667, 0.1667, 0.1671], ["Ga", 0.8333, 0.5, 0.1671], ["Ga", 0.0, 0.8333, 0.1671], ["Ga", 1.0, 0.3333, 0.1671], ["N", 0.0, 0.5, 0.1809], ["N", 0.1667, 0.8333, 0.1809], ["N", 0.0, 0.0, 0.1809], ["N", 0.1667, 0.3333, 0.1809], ["N", 0.3333, 0.6667, 0.1809], ["N", 0.3333, 0.1667, 0.1809], ["N", 0.5, 0.5, 0.1809], ["N", 0.6667, 0.8333, 0.1809], ["N", 0.5, 0.0, 0.1809], ["N", 0.6667, 0.3333, 0.1809], ["N", 0.8333, 0.6667, 0.1809], ["N", 0.8333, 0.1667, 0.1809], ["Ga", 0.0, 0.5, 0.2228], ["Ga", 0.1667, 0.8333, 0.2228], ["Ga", 0.0, 0.0, 0.2228], ["Ga", 0.1667, 0.3333, 0.2228], ["Ga", 0.3333, 0.6667, 0.2228], ["Ga", 0.3333, 0.1667, 0.2228], ["Ga", 0.5, 0.5, 0.2228], ["Ga", 0.6667, 0.8333, 0.2228], ["Ga", 0.5, 0.0, 0.2228], ["Ga", 0.6667, 0.3333, 0.2228], ["Ga", 0.8333, 0.6667, 0.2228], ["Ga", 0.8333, 0.1667, 0.2228], ["N", 0.1667, 0.6667, 0.2366], ["N", 0.3333, 1.0, 0.2366], ["N", 0.1667, 0.1667, 0.2366], ["N", 0.3333, 0.5, 0.2366], ["N", 0.5, 0.8333, 0.2366], ["N", 0.5, 0.3333, 0.2366], ["N", 0.6667, 0.6667, 0.2366], ["N", 0.8333, 1.0, 0.2366], ["N", 0.6667, 0.1667, 0.2366], ["N", 0.8333, 0.5, 0.2366], ["N", 0.0, 0.8333, 0.2366], ["N", 1.0, 0.3333, 0.2366], ["H", 0.3333, 1.0, 0.2585], ["H", 0.1667, 0.1667, 0.2585], ["H", 0.3333, 0.5, 0.2585], ["H", 0.5, 0.8333, 0.2585], ["H", 0.6667, 0.6667, 0.2585], ["H", 0.6667, 0.1667, 0.2585], ["H", 0.8333, 0.5, 0.2585], ["H", 0.0, 0.8333, 0.2585], ["H", 1.0, 0.3333, 0.2585], ["O", 0.6487, 0.4574, 0.9091], ["O", 0.2189, 0.744, 0.7853], ["O", 0.3673, 0.4245, 0.8985], ["O", 0.4215, 0.8769, 0.8668], ["Al", 0.7439, 0.6437, 0.7195], ["Al", 0.4525, 0.8066, 0.8364], ["Al", 0.2464, 0.0844, 0.8908], ["Al", 0.5012, 0.3284, 0.6561], ["O", 0.1515, 0.3086, 0.8553], ["N", 0.6492, 0.814, 0.646], ["O", 0.7234, 0.5042, 0.6956], ["Al", 0.3296, 0.8306, 0.8976], ["Sn", 0.3412, 0.0164, 0.6679], ["N", 0.2482, 0.0597, 0.7007], ["O", 0.1522, 0.4736, 0.8004], ["O", 0.4748, 0.4655, 0.6389], ["Al", 0.3282, 0.4404, 0.6622], ["Al", 0.741, 0.3761, 0.8942], ["O", 0.0212, 0.7365, 0.8739], ["O", 0.8212, 0.87, 0.8637], ["O", 0.9907, 0.9832, 0.9602], ["O", 0.6289, 0.3711, 0.7845], ["O", 0.8478, 0.2446, 0.7958], ["O", 0.1863, 0.1771, 0.9128], ["O", 0.7136, 0.9497, 0.9079], ["Al", 0.5594, 0.6278, 0.8311], ["O", 0.8458, 0.7977, 0.9111], ["O", 0.5191, 0.0675, 0.9636], ["O", 0.0946, 0.358, 0.6862], ["O", 0.1852, 0.0829, 0.8174], ["Al", 0.0917, 0.1237, 0.84], ["O", 0.9769, 0.2347, 0.908], ["O", 0.5308, 0.0325, 0.6428], ["O", 0.4378, 0.8834, 0.9282], ["N", 0.1981, 0.4975, 0.9163], ["O", 0.0442, 0.4995, 0.9614], ["Sn", 0.5501, 0.1355, 0.8445], ["N", 0.9657, 0.0913, 0.696], ["O", 0.1774, 0.3287, 0.6399], ["Sn", 0.4827, 0.7995, 0.6692], ["O", 0.1839, 0.855, 0.6421], ["O", 0.0803, 0.6118, 0.6897], ["Al", 0.1713, 0.5263, 0.7047], ["O", 0.6967, 0.2063, 0.9108], ["N", 0.6402, 0.9508, 0.6965], ["O", 0.7974, 0.3259, 0.6851], ["O", 0.809, 0.605, 0.7494], ["Al", 0.5779, 0.854, 0.9327], ["O", 0.747, 0.0962, 0.8599], ["N", 0.1936, 0.6398, 0.906], ["O", 0.6621, 0.3566, 0.8605], ["O", 0.391, 0.3497, 0.6831], ["Al", 0.1707, 0.3251, 0.895], ["O", 0.1314, 0.2865, 0.9602], ["O", 0.3309, 0.8378, 0.6829], ["O", 0.6154, 0.6197, 0.8668], ["Al", 0.4856, 0.4042, 0.7943], ["O", 0.5993, 0.6615, 0.7243], ["O", 0.3501, 0.6461, 0.9602], ["O", 0.6184, 0.8192, 0.8307], ["O", 0.4968, 0.8075, 0.7595], ["O", 0.9231, 0.0634, 0.822], ["Al", 0.8358, 0.8336, 0.9469], ["O", 0.2749, 0.9585, 0.9094], ["Sn", 0.8757, 0.3715, 0.7648], ["O", 0.7942, 0.6659, 0.9611], ["Al", 0.6563, 0.3251, 0.7084], ["Al", 0.1882, 0.1133, 0.7816], ["Al", 0.5246, 0.2207, 0.7609], ["O", 0.0352, 0.549, 0.6388], ["Al", 0.7711, 0.9678, 0.8426], ["O", 0.3668, 0.1704, 0.6391], ["O", 0.8425, 0.1922, 0.6433], ["O", 0.3347, 0.5866, 0.68], ["Al", 0.0151, 0.3452, 0.9401], ["Sn", 0.8007, 0.923, 0.676], ["O", 0.7029, 0.2627, 0.7407], ["Al", 0.0999, 0.6055, 0.8054], ["Sn", 0.2035, 0.4106, 0.7639], ["O", 0.4936, 0.4957, 0.9567], ["O", 0.4624, 0.9262, 0.8117], ["O", 0.4859, 0.0364, 0.758], ["Sn", 0.0534, 0.9766, 0.7158], ["O", 0.9724, 0.0392, 0.6424], ["O", 0.33, 0.7153, 0.6365], ["O", 0.6556, 0.6026, 0.8022], ["Al", 0.0473, 0.5961, 0.8786], ["Al", 0.6833, 0.1971, 0.6583], ["O", 0.8703, 0.8077, 0.7015], ["N", 0.0304, 0.3855, 0.7394], ["Al", 0.1488, 0.1378, 0.9486], ["Al", 0.7663, 0.5553, 0.7843], ["Al", 0.6904, 0.7698, 0.8909], ["O", 0.4125, 0.4964, 0.7729], ["O", 0.2058, 0.273, 0.7301], ["Al", 0.47, 0.6422, 0.7467], ["O", 0.8182, 0.0477, 0.7571], ["Al", 0.7954, 0.1272, 0.8963], ["Al", 0.3923, 0.5428, 0.9293], ["O", 0.3739, 0.2252, 0.7775], ["O", 0.0907, 0.0185, 0.8703], ["Al", 0.6801, 0.2129, 0.9487], ["O", 0.5385, 0.697, 0.915], ["O", 0.667, 0.3429, 0.6391], ["N", 0.6789, 0.3632, 0.9615], ["O", 0.6908, 0.8542, 0.9609], ["Al", 0.9144, 0.1353, 0.7883], ["O", 0.111, 0.5702, 0.8442], ["O", 0.9216, 0.5362, 0.7924], ["O", 0.5024, 0.2953, 0.7288], ["Al", 0.2072, 0.4773, 0.8367], ["Al", 0.3906, 0.8694, 0.7785], ["Al", 0.1863, 0.7043, 0.6577], ["O", 0.3989, 0.194, 0.8731], ["Al", 0.1969, 0.6455, 0.946], ["Al", 0.9554, 0.8456, 0.8785], ["O", 0.2842, 0.1019, 0.961], ["Al", 0.0384, 0.2492, 0.7172], ["O", 0.4502, 0.4244, 0.8309], ["O", 0.8492, 0.6538, 0.644], ["Sn", 0.6359, 0.9909, 0.7393], ["Al", 0.3372, 0.2442, 0.7136], ["Sn", 0.5097, 0.4063, 0.8728], ["O", 0.3816, 0.6197, 0.8362], ["Sn", 0.8806, 0.5224, 0.6677], ["Al", 0.0154, 0.21, 0.6595], ["O", 0.085, 0.9827, 0.7568], ["O", 0.538, 0.2033, 0.6807], ["O", 0.0999, 0.2175, 0.782], ["O", 0.2164, 0.8111, 0.9618], ["O", 0.9168, 0.4516, 0.8954], ["O", 0.8401, 0.2153, 0.9598], ["Al", 0.6536, 0.4955, 0.9458], ["O", 0.294, 0.5729, 0.7344], ["Al", 0.3474, 0.9767, 0.9456]]}, "structure_after_r2scan": {"lattice_angstrom": [[9.567, 5.524, 0.0], [-9.567, 5.524, 0.0], [0.0, 0.0, 46.619]], "sites_fractional": [["Ga", 0.0044, 0.5059, 0.6002], ["Ga", 0.167, 0.8394, 0.6017], ["Ga", 0.9959, 0.0052, 0.6044], ["Ga", 0.1711, 0.336, 0.6006], ["Ga", 0.3334, 0.6749, 0.5988], ["Ga", 0.3351, 0.1672, 0.6], ["Ga", 0.502, 0.5033, 0.6005], ["Ga", 0.6663, 0.8333, 0.6052], ["Ga", 0.5038, 0.0031, 0.6026], ["Ga", 0.6683, 0.3384, 0.5992], ["Ga", 0.8364, 0.6658, 0.6053], ["Ga", 0.8344, 0.1688, 0.6028], ["N", 0.1661, 0.6736, 0.5863], ["N", 0.3368, 0.0009, 0.5879], ["N", 0.1665, 0.166, 0.5883], ["N", 0.3349, 0.5058, 0.5878], ["N", 0.5059, 0.8389, 0.588], ["N", 0.5003, 0.3356, 0.5866], ["N", 0.6714, 0.6695, 0.5895], ["N", 0.8294, 0.0008, 0.5888], ["N", 0.6694, 0.1701, 0.5882], ["N", 0.8362, 0.5034, 0.5875], ["N", 0.9982, 0.8385, 0.5901], ["N", 0.0022, 0.3354, 0.5885], ["Ga", 0.1664, 0.6679, 0.5454], ["Ga", 0.334, 0.9994, 0.5462], ["Ga", 0.1657, 0.1655, 0.5464], ["Ga", 0.3336, 0.5006, 0.5459], ["Ga", 0.5025, 0.8351, 0.5464], ["Ga", 0.4999, 0.3336, 0.5454], ["Ga", 0.6685, 0.6682, 0.5472], ["Ga", 0.8323, 0.9995, 0.5471], ["Ga", 0.6672, 0.1665, 0.5463], ["Ga", 0.834, 0.5016, 0.5461], ["Ga", 0.999, 0.834, 0.5475], ["Ga", 0.9997, 0.3332, 0.5464], ["N", 0.0, 0.5, 0.5324], ["N", 0.1667, 0.8333, 0.5324], ["N", 0.0, 0.0, 0.5324], ["N", 0.1667, 0.3333, 0.5324], ["N", 0.3333, 0.6667, 0.5324], ["N", 0.3333, 0.1667, 0.5324], ["N", 0.5, 0.5, 0.5324], ["N", 0.6667, 0.8333, 0.5324], ["N", 0.5, 0.0, 0.5324], ["N", 0.6667, 0.3333, 0.5324], ["N", 0.8333, 0.6667, 0.5324], ["N", 0.8333, 0.1667, 0.5324], ["Ga", 0.0, 0.5, 0.4904], ["Ga", 0.1667, 0.8333, 0.4904], ["Ga", 0.0, 0.0, 0.4904], ["Ga", 0.1667, 0.3333, 0.4904], ["Ga", 0.3333, 0.6667, 0.4904], ["Ga", 0.3333, 0.1667, 0.4904], ["Ga", 0.5, 0.5, 0.4904], ["Ga", 0.6667, 0.8333, 0.4904], ["Ga", 0.5, 0.0, 0.4904], ["Ga", 0.6667, 0.3333, 0.4904], ["Ga", 0.8333, 0.6667, 0.4904], ["Ga", 0.8333, 0.1667, 0.4904], ["N", 0.1667, 0.6667, 0.4767], ["N", 0.3333, 1.0, 0.4767], ["N", 0.1667, 0.1667, 0.4767], ["N", 0.3333, 0.5, 0.4767], ["N", 0.5, 0.8333, 0.4767], ["N", 0.5, 0.3333, 0.4767], ["N", 0.6667, 0.6667, 0.4767], ["N", 0.8333, 1.0, 0.4767], ["N", 0.6667, 0.1667, 0.4767], ["N", 0.8333, 0.5, 0.4767], ["N", 0.0, 0.8333, 0.4767], ["N", 1.0, 0.3333, 0.4767], ["Ga", 0.1667, 0.6667, 0.4347], ["Ga", 0.3333, 1.0, 0.4347], ["Ga", 0.1667, 0.1667, 0.4347], ["Ga", 0.3333, 0.5, 0.4347], ["Ga", 0.5, 0.8333, 0.4347], ["Ga", 0.5, 0.3333, 0.4347], ["Ga", 0.6667, 0.6667, 0.4347], ["Ga", 0.8333, 1.0, 0.4347], ["Ga", 0.6667, 0.1667, 0.4347], ["Ga", 0.8333, 0.5, 0.4347], ["Ga", 0.0, 0.8333, 0.4347], ["Ga", 1.0, 0.3333, 0.4347], ["N", 0.0, 0.5, 0.421], ["N", 0.1667, 0.8333, 0.421], ["N", 0.0, 0.0, 0.421], ["N", 0.1667, 0.3333, 0.421], ["N", 0.3333, 0.6667, 0.421], ["N", 0.3333, 0.1667, 0.421], ["N", 0.5, 0.5, 0.421], ["N", 0.6667, 0.8333, 0.421], ["N", 0.5, 0.0, 0.421], ["N", 0.6667, 0.3333, 0.421], ["N", 0.8333, 0.6667, 0.421], ["N", 0.8333, 0.1667, 0.421], ["Ga", 0.0, 0.5, 0.379], ["Ga", 0.1667, 0.8333, 0.379], ["Ga", 0.0, 0.0, 0.379], ["Ga", 0.1667, 0.3333, 0.379], ["Ga", 0.3333, 0.6667, 0.379], ["Ga", 0.3333, 0.1667, 0.379], ["Ga", 0.5, 0.5, 0.379], ["Ga", 0.6667, 0.8333, 0.379], ["Ga", 0.5, 0.0, 0.379], ["Ga", 0.6667, 0.3333, 0.379], ["Ga", 0.8333, 0.6667, 0.379], ["Ga", 0.8333, 0.1667, 0.379], ["N", 0.1667, 0.6667, 0.3653], ["N", 0.3333, 1.0, 0.3653], ["N", 0.1667, 0.1667, 0.3653], ["N", 0.3333, 0.5, 0.3653], ["N", 0.5, 0.8333, 0.3653], ["N", 0.5, 0.3333, 0.3653], ["N", 0.6667, 0.6667, 0.3653], ["N", 0.8333, 1.0, 0.3653], ["N", 0.6667, 0.1667, 0.3653], ["N", 0.8333, 0.5, 0.3653], ["N", 0.0, 0.8333, 0.3653], ["N", 1.0, 0.3333, 0.3653], ["H", 0.3333, 1.0, 0.3434], ["H", 0.1667, 0.1667, 0.3434], ["H", 0.3333, 0.5, 0.3434], ["H", 0.5, 0.8333, 0.3434], ["H", 0.6667, 0.6667, 0.3434], ["H", 0.6667, 0.1667, 0.3434], ["H", 0.8333, 0.5, 0.3434], ["H", 0.0, 0.8333, 0.3434], ["H", 1.0, 0.3333, 0.3434], ["Ga", 0.9994, 0.4961, 0.0004], ["Ga", 0.1691, 0.8258, 0.0004], ["Ga", 0.9963, 0.9936, 0.0013], ["Ga", 0.1614, 0.3276, 0.9998], ["Ga", 0.3359, 0.662, 0.9999], ["Ga", 0.3315, 0.1583, 0.9996], ["Ga", 0.493, 0.4949, 0.9978], ["Ga", 0.6651, 0.8324, 0.0006], ["Ga", 0.5035, 0.0069, 0.0019], ["Ga", 0.6667, 0.337, 0.0003], ["Ga", 0.8269, 0.66, 0.0004], ["Ga", 0.8349, 0.1706, 0.9992], ["N", 0.1685, 0.6609, 0.0143], ["N", 0.3314, 0.9951, 0.0147], ["N", 0.1646, 0.1615, 0.0132], ["N", 0.3295, 0.4929, 0.0133], ["N", 0.4996, 0.8345, 0.0129], ["N", 0.4932, 0.3296, 0.0133], ["N", 0.6599, 0.6626, 0.0138], ["N", 0.8328, 0.001, 0.0133], ["N", 0.6707, 0.17, 0.0148], ["N", 0.8372, 0.5022, 0.0145], ["N", 0.9995, 0.8272, 0.0127], ["N", 0.9998, 0.3309, 0.0144], ["Ga", 0.1669, 0.6656, 0.0557], ["Ga", 0.333, 0.9997, 0.0561], ["Ga", 0.167, 0.1666, 0.0555], ["Ga", 0.3332, 0.4987, 0.0553], ["Ga", 0.4997, 0.8334, 0.0555], ["Ga", 0.4988, 0.3331, 0.0552], ["Ga", 0.6651, 0.6655, 0.0555], ["Ga", 0.8332, 0.001, 0.0556], ["Ga", 0.668, 0.1678, 0.056], ["Ga", 0.8343, 0.5004, 0.0559], ["Ga", 0.0, 0.8319, 0.0554], ["Ga", 0.9999, 0.333, 0.0558], ["N", 0.0, 0.5, 0.0694], ["N", 0.1667, 0.8333, 0.0694], ["N", 0.0, 0.0, 0.0694], ["N", 0.1667, 0.3333, 0.0694], ["N", 0.3333, 0.6667, 0.0694], ["N", 0.3333, 0.1667, 0.0694], ["N", 0.5, 0.5, 0.0694], ["N", 0.6667, 0.8333, 0.0694], ["N", 0.5, 0.0, 0.0694], ["N", 0.6667, 0.3333, 0.0694], ["N", 0.8333, 0.6667, 0.0694], ["N", 0.8333, 0.1667, 0.0694], ["Ga", 0.0, 0.5, 0.1114], ["Ga", 0.1667, 0.8333, 0.1114], ["Ga", 0.0, 0.0, 0.1114], ["Ga", 0.1667, 0.3333, 0.1114], ["Ga", 0.3333, 0.6667, 0.1114], ["Ga", 0.3333, 0.1667, 0.1114], ["Ga", 0.5, 0.5, 0.1114], ["Ga", 0.6667, 0.8333, 0.1114], ["Ga", 0.5, 0.0, 0.1114], ["Ga", 0.6667, 0.3333, 0.1114], ["Ga", 0.8333, 0.6667, 0.1114], ["Ga", 0.8333, 0.1667, 0.1114], ["N", 0.1667, 0.6667, 0.1252], ["N", 0.3333, 1.0, 0.1252], ["N", 0.1667, 0.1667, 0.1252], ["N", 0.3333, 0.5, 0.1252], ["N", 0.5, 0.8333, 0.1252], ["N", 0.5, 0.3333, 0.1252], ["N", 0.6667, 0.6667, 0.1252], ["N", 0.8333, 1.0, 0.1252], ["N", 0.6667, 0.1667, 0.1252], ["N", 0.8333, 0.5, 0.1252], ["N", 0.0, 0.8333, 0.1252], ["N", 1.0, 0.3333, 0.1252], ["Ga", 0.1667, 0.6667, 0.1671], ["Ga", 0.3333, 1.0, 0.1671], ["Ga", 0.1667, 0.1667, 0.1671], ["Ga", 0.3333, 0.5, 0.1671], ["Ga", 0.5, 0.8333, 0.1671], ["Ga", 0.5, 0.3333, 0.1671], ["Ga", 0.6667, 0.6667, 0.1671], ["Ga", 0.8333, 1.0, 0.1671], ["Ga", 0.6667, 0.1667, 0.1671], ["Ga", 0.8333, 0.5, 0.1671], ["Ga", 0.0, 0.8333, 0.1671], ["Ga", 1.0, 0.3333, 0.1671], ["N", 0.0, 0.5, 0.1809], ["N", 0.1667, 0.8333, 0.1809], ["N", 0.0, 0.0, 0.1809], ["N", 0.1667, 0.3333, 0.1809], ["N", 0.3333, 0.6667, 0.1809], ["N", 0.3333, 0.1667, 0.1809], ["N", 0.5, 0.5, 0.1809], ["N", 0.6667, 0.8333, 0.1809], ["N", 0.5, 0.0, 0.1809], ["N", 0.6667, 0.3333, 0.1809], ["N", 0.8333, 0.6667, 0.1809], ["N", 0.8333, 0.1667, 0.1809], ["Ga", 0.0, 0.5, 0.2228], ["Ga", 0.1667, 0.8333, 0.2228], ["Ga", 0.0, 0.0, 0.2228], ["Ga", 0.1667, 0.3333, 0.2228], ["Ga", 0.3333, 0.6667, 0.2228], ["Ga", 0.3333, 0.1667, 0.2228], ["Ga", 0.5, 0.5, 0.2228], ["Ga", 0.6667, 0.8333, 0.2228], ["Ga", 0.5, 0.0, 0.2228], ["Ga", 0.6667, 0.3333, 0.2228], ["Ga", 0.8333, 0.6667, 0.2228], ["Ga", 0.8333, 0.1667, 0.2228], ["N", 0.1667, 0.6667, 0.2366], ["N", 0.3333, 1.0, 0.2366], ["N", 0.1667, 0.1667, 0.2366], ["N", 0.3333, 0.5, 0.2366], ["N", 0.5, 0.8333, 0.2366], ["N", 0.5, 0.3333, 0.2366], ["N", 0.6667, 0.6667, 0.2366], ["N", 0.8333, 1.0, 0.2366], ["N", 0.6667, 0.1667, 0.2366], ["N", 0.8333, 0.5, 0.2366], ["N", 0.0, 0.8333, 0.2366], ["N", 1.0, 0.3333, 0.2366], ["H", 0.3333, 1.0, 0.2585], ["H", 0.1667, 0.1667, 0.2585], ["H", 0.3333, 0.5, 0.2585], ["H", 0.5, 0.8333, 0.2585], ["H", 0.6667, 0.6667, 0.2585], ["H", 0.6667, 0.1667, 0.2585], ["H", 0.8333, 0.5, 0.2585], ["H", 0.0, 0.8333, 0.2585], ["H", 1.0, 0.3333, 0.2585], ["O", 0.6411, 0.4502, 0.9091], ["O", 0.2088, 0.7395, 0.7873], ["O", 0.3599, 0.4178, 0.8988], ["O", 0.4168, 0.8632, 0.867], ["Al", 0.7338, 0.6388, 0.7196], ["Al", 0.4436, 0.797, 0.8361], ["Al", 0.24, 0.0776, 0.8903], ["Al", 0.4973, 0.3253, 0.6563], ["O", 0.1431, 0.3002, 0.8551], ["N", 0.645, 0.8141, 0.646], ["O", 0.7162, 0.4993, 0.696], ["Al", 0.3235, 0.8246, 0.8973], ["Sn", 0.3332, 0.0139, 0.668], ["N", 0.2387, 0.0569, 0.7003], ["O", 0.138, 0.4646, 0.8005], ["O", 0.4735, 0.4634, 0.6389], ["Al", 0.3285, 0.4403, 0.6618], ["Al", 0.7348, 0.3706, 0.8945], ["O", 0.01, 0.7269, 0.8741], ["O", 0.8136, 0.8618, 0.8637], ["O", 0.9851, 0.978, 0.9601], ["O", 0.6192, 0.363, 0.7844], ["O", 0.8271, 0.2285, 0.7976], ["O", 0.178, 0.1689, 0.9124], ["O", 0.7087, 0.945, 0.9076], ["Al", 0.5474, 0.6171, 0.831], ["O", 0.837, 0.7889, 0.911], ["O", 0.514, 0.0636, 0.9635], ["O", 0.0839, 0.3551, 0.6867], ["O", 0.1722, 0.0681, 0.8171], ["Al", 0.0834, 0.1143, 0.8395], ["O", 0.9707, 0.2292, 0.9078], ["O", 0.5267, 0.0282, 0.6429], ["O", 0.4316, 0.8774, 0.9281], ["N", 0.1908, 0.4924, 0.9164], ["O", 0.0391, 0.4959, 0.9615], ["Sn", 0.5816, 0.146, 0.8391], ["N", 0.9586, 0.0873, 0.6961], ["O", 0.1746, 0.3288, 0.6404], ["Sn", 0.4782, 0.8023, 0.6684], ["O", 0.1779, 0.8535, 0.642], ["O", 0.0755, 0.6096, 0.6895], ["Al", 0.1707, 0.5259, 0.703], ["O", 0.6908, 0.2003, 0.9107], ["N", 0.6328, 0.9487, 0.6967], ["O", 0.7899, 0.3215, 0.6857], ["O", 0.7995, 0.6015, 0.7496], ["Al", 0.5727, 0.8498, 0.9321], ["O", 0.7409, 0.0906, 0.8593], ["N", 0.1864, 0.6351, 0.9063], ["O", 0.6615, 0.3529, 0.8604], ["O", 0.3861, 0.347, 0.6831], ["Al", 0.1651, 0.3179, 0.8947], ["O", 0.1259, 0.2813, 0.9602], ["O", 0.3238, 0.8356, 0.6829], ["O", 0.6055, 0.6102, 0.8667], ["Al", 0.4754, 0.3973, 0.7941], ["O", 0.5871, 0.653, 0.7246], ["O", 0.3438, 0.6409, 0.9604], ["O", 0.6095, 0.8086, 0.8311], ["O", 0.4813, 0.7983, 0.759], ["O", 0.9135, 0.0535, 0.8221], ["Al", 0.8293, 0.8287, 0.9465], ["O", 0.2676, 0.9519, 0.9093], ["Sn", 0.8598, 0.3575, 0.7663], ["O", 0.7887, 0.6621, 0.9612], ["Al", 0.6479, 0.3196, 0.7087], ["Al", 0.1782, 0.1055, 0.7816], ["Al", 0.5121, 0.2127, 0.7607], ["O", 0.0296, 0.5463, 0.6389], ["Al", 0.7623, 0.9572, 0.8423], ["O", 0.3627, 0.1685, 0.6392], ["O", 0.8377, 0.1909, 0.6436], ["O", 0.3312, 0.5844, 0.6797], ["Al", 0.0103, 0.3439, 0.9392], ["Sn", 0.7938, 0.9214, 0.6761], ["O", 0.6903, 0.2534, 0.7412], ["Al", 0.0874, 0.5971, 0.806], ["Sn", 0.1905, 0.4011, 0.764], ["O", 0.4892, 0.4918, 0.9569], ["O", 0.4619, 0.9201, 0.8113], ["O", 0.4722, 0.0286, 0.7583], ["Sn", 0.0446, 0.9723, 0.7156], ["O", 0.9698, 0.0397, 0.6424], ["O", 0.3246, 0.7145, 0.6364], ["O", 0.6443, 0.5934, 0.8022], ["Al", 0.0388, 0.5888, 0.8793], ["Al", 0.6776, 0.1931, 0.6585], ["O", 0.8601, 0.8038, 0.7019], ["N", 0.0131, 0.3685, 0.7414], ["Al", 0.143, 0.133, 0.9482], ["Al", 0.7558, 0.5483, 0.7842], ["Al", 0.6816, 0.76, 0.8904], ["O", 0.4001, 0.4891, 0.7732], ["O", 0.1956, 0.2674, 0.7301], ["Al", 0.4563, 0.6333, 0.7466], ["O", 0.8003, 0.0338, 0.7585], ["Al", 0.7898, 0.1221, 0.8961], ["Al", 0.3858, 0.5368, 0.9289], ["O", 0.3636, 0.2194, 0.7776], ["O", 0.0827, 0.0105, 0.8702], ["Al", 0.6754, 0.2086, 0.9485], ["O", 0.533, 0.6915, 0.9151], ["O", 0.6629, 0.3396, 0.6393], ["N", 0.6753, 0.3595, 0.9615], ["O", 0.6851, 0.8502, 0.9607], ["Al", 0.9023, 0.1258, 0.7886], ["O", 0.0985, 0.5591, 0.8449], ["O", 0.9089, 0.5261, 0.793], ["O", 0.4924, 0.2892, 0.7288], ["Al", 0.1957, 0.4682, 0.8365], ["Al", 0.3794, 0.8627, 0.7789], ["Al", 0.1795, 0.7027, 0.6574], ["O", 0.3919, 0.1905, 0.8736], ["Al", 0.1916, 0.6411, 0.9459], ["Al", 0.9478, 0.8385, 0.8785], ["O", 0.2788, 0.0979, 0.961], ["Al", 0.0276, 0.2451, 0.7172], ["O", 0.4408, 0.4152, 0.8309], ["O", 0.8436, 0.6492, 0.6443], ["Sn", 0.6225, 0.9821, 0.7394], ["Al", 0.3278, 0.2407, 0.7135], ["Sn", 0.5021, 0.397, 0.8725], ["O", 0.3705, 0.6097, 0.8354], ["Sn", 0.8736, 0.5168, 0.6677], ["Al", 0.011, 0.2087, 0.6596], ["O", 0.0767, 0.9768, 0.7565], ["O", 0.5311, 0.1983, 0.6808], ["O", 0.0888, 0.209, 0.7829], ["O", 0.2124, 0.8076, 0.962], ["O", 0.9107, 0.4457, 0.8972], ["O", 0.8356, 0.2123, 0.9598], ["Al", 0.6485, 0.4908, 0.9455], ["O", 0.2799, 0.5633, 0.7343], ["Al", 0.3423, 0.9717, 0.9451]]}, "definitions": "The barrier for holes is the channel's valence edge less the insulator's, and that for electrons is the insulator's conduction edge less the channel's. By our own rule, the glass's valence edge passes over one filled level for every 20 anions, which in oxides usually puts it 0.2 to 0.7 eV under the highest, and with nitrogen can put it further. Its conduction edge passes over up to as many empty levels that are spread over fewer than ten atoms.", "run_times": ["r²SCAN and HSE06 on the channel's crystal (4 atoms): 11 s on 16 vCPUs (Intel Xeon).", "melt, quench and vibrations of the glass with PET-MAD, 6 runs (126 atoms): 1,376 to 3,179 s each on 4 vCPUs (AMD EPYC, Intel Xeon).", "r²SCAN relaxation of the glass in the DFT code, 6 runs (126 atoms): 186 to 390 s each on 16 vCPUs (Intel Xeon).", "levels of the glass in the DFT code, once with HSE06 and twice with dielectric-dependent PBE0, 6 runs (126 atoms): 310 to 476 s each on 16 vCPUs (Intel Xeon).", "melt and quench of the insulator on the channel with PET-MAD, 10 runs (303 atoms): 723 to 2,277 s each on 16 vCPUs (AMD EPYC, Intel Xeon).", "r²SCAN relaxation of the stack in the DFT code, 10 runs (393 atoms): 369 to 1,063 s each on 16 vCPUs (Intel Xeon)."]}